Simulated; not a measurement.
{"formula": "CsAu3Te2", "space_group": "P-3m1", "property": "refractive index and optical absorption", "method": {"name": "r²SCAN+rVV10 by independent particles, moved to HSE06's gap, without excitons, local fields, phonons or spin–orbit coupling", "program": "dft", "known_error": "In our tests on 54 crystals with direct gaps over 1.2 eV, it missed the refractive index measured below the gap by 3% on average, while Abbe numbers were about a quarter too high, and absorption near the edge was often only half the measured."}, "notes": ["The onsets share the error of HSE06's gap. In our tests on 150 semiconductors to which it gave 1 to 4 eV, HSE06 missed the measured gap by 0.3 eV on average, and was up to about 1 eV too narrow in ionic ones.", "Coordinates of k are in the reciprocal axes of the conventional cell.", "The remaining notes are on the crystal's structure and ground state.", "The gap in r²SCAN+rVV10 is typically 20 to 30% too narrow, by our tests.", "With spin–orbit coupling a gap in r²SCAN+rVV10 is usually too narrow, so it needn't be nearer the real one than the gap without."], "caution": "Some of these results are doubtful; see the notes after them.", "values": {"refractive_index_at_long_wavelengths": 2.67, "electronic_permittivity": 7.12, "refractive_index_at_589_nm": 2.98, "refractive_index_at_589_nm_by_polarisation": {"across c": 2.95, "along c": 3.04}, "birefringence_at_long_wavelengths": 0.06, "birefringence_at_589_nm": 0.095, "abbe_number": null, "onset_of_direct_absorption_at_1_per_μm_eV": 2.7, "onset_above_band_gap_eV": 0.24, "onset_of_direct_absorption_at_10_per_μm_eV": 2.87, "direct_absorption_at_589_nm_per_μm": 0, "efficiency_of_an_ideal_solar_cell_0.5_μm_thick_by_direct_absorption_percent": 7.8}, "structure": {"cell": {"a": 6.63, "c": 5.242}, "sites": [["Cs", "1a", 0, 0, 0], ["Au", "3f", 0.5, 0, 0.5], ["Te", "2d", "1/3", "2/3", 0.1629]], "relaxed_in": "r²SCAN+rVV10", "starting_structure": "a calculated one from the Alexandria database"}, "ground_state": {"method": "r²SCAN+rVV10", "program": "dft", "energy_above_hull_meV_per_atom": 42, "magnetic_order": "none"}, "notes_on_the_results": {"notes": ["Every transition is moved up by 0.45 eV, which makes the least direct gap 2.70 eV, as in HSE06. The band gap in HSE06 is 2.46 eV, and without phonons nothing is absorbed between the two.", "The transition across r²SCAN+rVV10's least direct gap, at a point near k = (0.19, 0, 0.36), is allowed: its Kane energy 2|p|²/m is 1.10 eV, as a mean over polarisations (0.01 across c and 3.3 along c).", "The polarisations' onsets lie close together: their spread, from where one reaches 1 per μm to where all do, is 0.01 eV.", "Up to 10 eV, the mean ε₂, smoothed by 0.1 eV, has peaks of 13 at 3.8 eV and 3.8 at 7.2 eV.", "The mean index rises by 0.3632 from 656 to 486 nm, for an Abbe number of 5.5, which doesn't count, since the crystal absorbs at or near those wavelengths.", "Sunlight (AM1.5G) offers 6.7 mA/cm² above the band gap of 2.46 eV, of which a film 500 nm thick on a mirror, with no reflection at its front, absorbs 4.0 by direct transitions. With only the radiative loss of a perfect absorber with that gap, a film's efficiency would be 7.8%.", "Spin–orbit coupling, which is left out, narrows the least direct gap by 0.31 eV, and may move the onsets by as much. A solar cell's efficiency could be far from this one."]}, "run_times": {"this_property": ["HSE06 single point with band energies (6 atoms, 60 k-points, bands at 6 k-points): 24 s on 16 vCPUs (Intel Xeon).", "r²SCAN+rVV10 single point with independent-particle optics (6 atoms, 150 k-points, 84 bands, k·p interpolation between the k-points): 76 s on 4 vCPUs (Intel Xeon).", "r²SCAN+rVV10 single point with independent-particle optics (6 atoms, 150 k-points, 1 k-point for the optics, 13 empty bands): 24 s on 4 vCPUs (Intel Xeon).", "Together these used 13 vCPU-minutes."]}}